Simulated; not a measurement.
{"formula": "Zn3Al", "space_group": "C2/m", "property": "optical response and colour of a metal", "method": {"name": "r²SCAN", "program": "dft", "known_error": "In our tests on 21 metals, its reflectance near 633 nm missed the measured one by 4 percentage points in the median, but by 19 to 28 in copper, TiN and AuAl₂, and in an earlier test by 38 in VN."}, "notes": ["The spectrum is that of independent particles, without local fields or spin–orbit coupling. The free electrons' damping isn't calculated, but taken as 0.1 eV. The transitions between bands are smeared by 0.1 eV, and their lifetimes, which would smooth peaks and dips, are left out.", "A reflectance is a flat surface's at normal incidence, and the colour is that of its mirror reflection in daylight. They and ε are means over polarisations. The film is free-standing and has that mean ε, and the sunlight is AM1.5G. The sphere is far smaller than the wavelength, and a value for a range is a mean over photon energy. The dip is the lowest clear local minimum from 390 to 750 nm, and its place is only rough.", "The lowest plasmon is taken as the first energy at which ε₁ rises through zero with an ε₂ under 2, or under 5 if that zero is sharp. The strongest peak of energy loss can lie far higher. Over 8 eV ε₁ often grazes zero, so the plasmon can be many eV wide, and another zero could have counted. Its energy hasn't been tested against measurement."], "structure": {"cell": {"a": 8.865, "b": 2.882, "c": 4.718, "beta": 98.77}, "sites": [["Zn", "2a", 0, 0, 0], ["Zn", "4i", 0.2497, 0, 0.7516], ["Al", "2d", 0, 0.5, 0.5]], "relaxed_in": "r²SCAN", "starting_structure": "a calculated one from the Alexandria database"}, "values": {"unscreened_plasma_energy_of_free_electrons_eV": 10.79, "least_unscreened_plasma_energy_over_polarisations_eV": 10.11, "polarisation_of_plasmon_and_onset": "in the direction in which the crystal conducts best", "lowest_plasmon_eV": 13.34, "interband_onset_eV": null, "reflectance_percent": {"450 nm": 77, "550 nm": 74, "633 nm": 90, "650 nm": 91}, "permittivity_at_633_nm": {"ε1": -29, "ε2": 9.0}, "dip_in_reflectance": {"wavelength_nm": 520, "reflectance_percent": 72}, "interband_ε2": {"0.5 eV": 132, "0.75 eV": 76, "1 eV": 42, "1.25 eV": 20, "1.5 eV": 12, "2 eV": 7.7, "3 eV": 14, "5 eV": 1.6}, "plasmonic_quality_−ε1/ε2_at_633_nm": 3.2, "colour_CIELAB": {"L*": 91, "a*": 8, "b*": 1, "C*": 8}, "sunlight_absorbed_by_an_opaque_piece_percent": 12, "daylight_through_a_10_nm_film_percent": 20, "width_of_hyperbolic_range_eV": 0.0, "absorption_of_a_small_sphere_in_water_um2_per_um3": {"400 to 700 nm": 6.9, "700 to 1350 nm": 0.56}, "mean_interband_ε2_from_800_to_2500_nm": 50}, "ground_state": {"method": "r²SCAN", "program": "dft", "energy_above_hull_meV_per_atom": 36, "magnetic_order": "none"}, "notes_on_the_results": {"notes": ["The free electrons' plasma energy is 10.79 eV (11.4 along b, 10.9 at 32° from c and 10.1 at 23° from a). The plasmon is given for light polarised in the direction in which the crystal conducts best. With the transitions between bands, the lowest plasmon lies at 13.34 eV, where that polarisation's ε₁ rises through zero and ε₂, with the free electrons' part, is 0.57.", "Up to 8 eV, the mean ε₂ of the transitions between bands has a local peak of 20 at 2.6 eV. For light polarised in the direction in which the crystal conducts best, the ε₂ of the transitions between bands is already over 1 at 0.3 eV, the lowest energy that is looked at, so no onset is given. A clear window, in which it stays under 1 just above the plasmon, is looked for only where the plasmon lies under 5 eV.", "At 633 nm, depending on the polarisation, the reflectance runs from 86 to 92%, a contrast of 6 points.", "Between 0.5 and 5 eV, a small sphere of it in water absorbs with its most prominent peak at 2.30 eV, where its cross-section for each volume is 9.2 μm² per μm³ and ε is −12 + 21i for the polarisation that absorbs most. By 5 eV that cross-section has risen further, to 44. The sphere's plasmon needs ε₁ near −3.5 and a small ε₂."]}, "run_times": {"this_property": ["r²SCAN single point with independent-particle optics (4 atoms, 1,024 k-points, 40 bands, k·p interpolation between the k-points): 59 s on 4 vCPUs (AMD EPYC)."]}}